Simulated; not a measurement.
{"formula": "Pb2PoI2", "space_group": "R-3m", "property": "electric field gradients and quadrupole couplings", "method": {"name": "r²SCAN+rVV10", "program": "dft", "known_error": "In our tests on 74 crystals, 83 quadrupole couplings of various elements lay typically 10% from the measured ones, and within 25% four times in five, though small ones can be far off."}, "notes": ["The gradients are for atoms at rest. Vzz is the tensor's principal value of largest size. A coupling is the size of eQVzz/h, for the isotope's tabulated quadrupole moment Q (Stone, IAEA, INDC(NDS)-0833, 2021).", "Spin–orbit coupling is left out, which can move the gradients at and beside Pb, Po and I. In our tests it moved some heavy elements' by next to nothing, and Bi's in Bi₂Se₃ by over half.", "We haven't compared a gradient at Pb and Po with measurement, so the known error doesn't cover it.", "The remaining notes are on the crystal's structure and ground state.", "Nearly all the compounds of Po from which the hull is built are copies of like elements' compounds, so a missing competing phase is likelier than usual.", "The ground state's two gaps alone don't show whether spin–orbit coupling has inverted the bands.", "Without spin–orbit coupling, the gap in r²SCAN+rVV10 of a compound of Pb, Bi or Po can be far wider than the real one, as it is in PbTe and Bi₂Te₃.", "With spin–orbit coupling a gap in r²SCAN+rVV10 is usually too narrow, unless the bands are inverted, so it needn't be nearer the real one than the gap without."], "structure": {"cell": {"a": 4.622, "c": 32.485}, "sites": [["Pb", "6c", 0, 0, 0.3934], ["Po", "3a", 0, 0, 0], ["I", "6c", 0, 0, 0.2164]], "relaxed_in": "r²SCAN+rVV10", "starting_structure": "a guess, made by putting other elements into another crystal's structure, with its cell estimated from like compounds, by learned potentials and a fit to DFT's volumes"}, "values": {"sites": {"Pb": {"Vzz_1e21_V_per_m2": 0.74, "asymmetry": 0.0}, "Po": {"Vzz_1e21_V_per_m2": 4.96, "asymmetry": 0.0}, "I": {"Vzz_1e21_V_per_m2": -0.97, "asymmetry": 0.0, "Vzz_axis": "along c", "isotope": "127I", "quadrupole_coupling_size_MHz": 16.1, "highest_NQR_line_MHz": 4.84}}}, "ground_state": {"method": "r²SCAN+rVV10", "program": "dft", "energy_above_hull_meV_per_atom": 17, "magnetic_order": "none"}, "notes_on_the_results": {"notes": ["By Löwdin's projections, I's p orbital along the axis of Vzz holds 1.76 electrons, and the two across it 1.74 each on average. These counts move charge from anions to cations, so they compare only between sites with like neighbours, and to about 0.03 electron. In our tests an imbalance of under 0.2 electron followed the gradient poorly."]}, "run_times": {"this_property": ["r²SCAN+rVV10 single point with electric field gradients (5 atoms, 242 k-points): 38 s on 4 vCPUs (Intel Xeon).", "r²SCAN+rVV10 single point (5 atoms, 242 k-points): 44 s on 4 vCPUs (Intel Xeon).", "Together these used 5.5 vCPU-minutes."]}}